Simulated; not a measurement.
{"formula": "HfS2", "space_group": "R-3m", "property": "Seebeck coefficient against doping and temperature", "of": {"carriers": "electrons"}, "method": {"name": "Boltzmann equation at a constant relaxation time, on HSE06's bands with spin–orbit coupling, as our own script fitted them to its levels and r²SCAN's", "program": "The DFT code and BoltzTraP2 26.3.1", "known_error": "In our only tests with gaps over 1 eV in r²SCAN, on three oxides and TiCoSb, whose gaps reach 2.2 eV, it fell short of all 14 measured coefficients, typically by a third. Our checks add no k-points between the lines that a note describes, so a value can occasionally be off by several times what they show, above all where many bands cross near an edge, as in a supercell."}, "notes": ["Each mass is that of one parabolic band with as many electrons and the same conductivity or Seebeck coefficient.", "The values without an axis are for grains of all orientations side by side.", "While one sign of carrier conducts, the coefficient depends on how the relaxation time changes with energy, and not on its length. The second set of values has scattering in proportion to the density of states, which in doped crystals missed measurements by more, nearly always falling short, and sometimes had the wrong sign.", "Doping only moves the Fermi level in the static crystal's bands, which is crude at 10²¹ per cm³. Phonon drag and polarons are left out, and whether the crystal can be so doped or so heated isn't calculated.", "The remaining notes are on the crystal's structure and ground state.", "The gap in r²SCAN+rVV10 is typically 20 to 30% too narrow, by our tests."], "caution": "Some of these results are doubtful; see the notes after them.", "structure": {"cell": {"a": 3.632, "c": 35.655}, "sites": [["Hf", "6c", 0, 0, 0.0824], ["S", "6c", 0, 0, 0.2106], ["S", "6c", 0, 0, 0.3755]], "relaxed_in": "r²SCAN+rVV10", "starting_structure": "a calculated one from the Alexandria database"}, "values": {"net_doping_per_cm3": [1e+18, 1e+19, 1e+20, 1e+21], "seebeck_coefficient_microvolt_per_K": {"300 K": [-571, -374, -188, -49], "600 K": [-661, -463, -268, -100], "900 K": [-714, -516, -320, -142]}, "seebeck_coefficient_with_scattering_by_density_of_states_microvolt_per_K": {"300 K": [-518, -322, -142, -40], "600 K": [-615, -418, -226, -67], "900 K": [-667, -469, -274, -98]}, "seebeck_coefficient_by_axis_microvolt_per_K": {"a": {"300 K": [-575, -378, -192, -51], "600 K": [-666, -468, -273, -103], "900 K": [-718, -520, -324, -145]}, "c": {"300 K": [-538, -340, -148, -9], "600 K": [-602, -404, -207, -38], "900 K": [-643, -445, -248, -70]}}, "conductivity_over_relaxation_time_1e18_per_ohm_m_s": {"300 K": [0.049, 0.49, 4.8, 42], "600 K": [0.046, 0.46, 4.5, 42], "900 K": [0.044, 0.44, 4.3, 41]}, "conductivity_over_relaxation_time_by_axis_1e18_per_ohm_m_s": {"a": {"300 K": [0.066, 0.66, 6.5, 61], "600 K": [0.064, 0.64, 6.3, 60], "900 K": [0.062, 0.62, 6.2, 59]}, "c": {"300 K": [0.016, 0.16, 1.4, 4.6], "600 K": [0.01, 0.1, 0.94, 4.3], "900 K": [0.0072, 0.072, 0.67, 3.8]}}, "undoped_seebeck_coefficient_microvolt_per_K": {"900 K": -219}, "undoped_seebeck_coefficient_with_scattering_by_density_of_states_microvolt_per_K": {"900 K": -219}, "undoped_seebeck_coefficient_by_axis_microvolt_per_K": {"a": {"900 K": -573}, "c": {"900 K": 858}}, "undoped_conductivity_over_relaxation_time_1e18_per_ohm_m_s": {"900 K": 0.00027}, "undoped_conductivity_over_relaxation_time_by_axis_1e18_per_ohm_m_s": {"a": {"900 K": 0.0003}, "c": {"900 K": 0.0002}}, "undoped_carriers_of_each_sign_per_cm3": {"900 K": 3600000000000000.0}, "fermi_level_above_the_conduction_band_bottom_eV": {"300 K": [-0.1, -0.04, 0.03, 0.19], "600 K": [-0.27, -0.15, -0.02, 0.18], "900 K": [-0.45, -0.27, -0.09, 0.15]}, "conductivity_mass_in_electron_masses": {"300 K": [0.57, 0.57, 0.58, 0.66], "600 K": [0.61, 0.61, 0.62, 0.68], "900 K": [0.65, 0.65, 0.65, 0.69]}, "seebeck_mass_in_electron_masses": {"300 K": [1.8, 1.8, 1.9, 1.7], "600 K": [1.8, 1.8, 1.8, 1.8], "900 K": [1.8, 1.8, 1.8, 1.9]}, "highest_power_factor_over_relaxation_time_1e10_W_per_m_K2_s": {"300 K": 18, "600 K": 45, "900 K": 83}, "doping_at_that_power_factor_per_cm3": {"300 K": 2e+20, "600 K": 5e+20, "900 K": 1e+21}, "seebeck_coefficient_at_that_power_factor_microvolt_per_K": {"300 K": -135, "600 K": -149, "900 K": -142}, "gap_of_these_bands_eV": 1.8}, "ground_state": {"method": "r²SCAN+rVV10", "program": "dft", "energy_above_hull_meV_per_atom": 0, "magnetic_order": "none"}, "notes_on_the_results": {"notes": ["The bands are r²SCAN's, corrected by a fit to HSE06's own levels at 56 k-points. Near the edges the fit misses a point that is left out of it by about 6 meV, on average.", "The bands have a gap of 1.80 eV, against a gap of 1.31 eV in r²SCAN with spin–orbit coupling.", "Within 0.3 eV of their bottom, the conduction bands have minima at the zone-boundary point k = (0.5, 0, 0.5) (3 valleys) and at the zone-boundary point k = (0, 0.5, 1) (3 valleys, 0.28 eV higher). Here k is in the reciprocal axes of the conventional cell. Valleys with a barrier of under 15 meV between them count as one. Where two bands cross, the interpolation can make the crossing look like a valley.", "The sums count the calculated bands' states within 1.2 eV of the band edges, with BoltzTraP2's limit on the Fermi function's argument (fd._FD_XMAX) set to 60. For the second set, our script finds the mean squared velocity at each energy in bins of 0.005 meV, on up to eight randomly shifted k-meshes.", "BoltzTraP2 interpolated the bands from 1,110 k-points that symmetry leaves distinct, and misses further points near the edges by about 1 meV. The crystal's lattice planes lie up to 11.9 Å apart, so each k-point near a band edge was put on a line of 16 across the zone, at right angles to those planes. As a check, the sums were repeated with lines of half as many, and with a Fourier series that is smoother from one line to the next, each time with other random shifts. That changes the given tables of Seebeck coefficients and conductivities by 1% or less, with a coefficient's size taken as at least 86 μV/K and at most 500.", "The undoped values hang on the gap, and the coefficient above all on the assumption that electrons and holes have the same relaxation time. At 900 K they hold only for a perfect crystal, since a real one's defects can outnumber so few carriers. At 300 and 600 K so few carriers cross the gap that they aren't given.", "The highest power factor is sought among the dopings of 10¹⁷ to 10²¹ per cm³ that give the coefficient the carriers' own sign, and leave the Fermi level within 0.5 eV of the gap. At 900 K it is still rising at one of those limits."]}, "run_times": {"this_property": ["r²SCAN single point, 2 runs (6 atoms): 6 s (100 k-points) and 9 s (338 k-points) on 4 vCPUs (AMD EPYC).", "r²SCAN single point with band energies, 3 runs (6 atoms, 100 k-points): from 6 s (bands at 39 k-points) to 9 s (bands at 61 k-points) on 4 vCPUs (AMD EPYC), summing to 22 s.", "r²SCAN+SOC single point with band energies, 9 runs (6 atoms, 100 k-points): from 8 s (bands at 40 k-points) to 31 s (bands at 162 k-points) on 16 vCPUs, summing to 2.2 min.", "r²SCAN+SOC single point with band energies, 2 runs (6 atoms, 100 k-points): 13 s (bands at 9 k-points) and 16 s (bands at 8 k-points) on 4 vCPUs (AMD EPYC).", "Gaussian-process model of a hybrid's correction to the bands, 4 runs: 1 to 2 s each on 4 vCPUs (Intel Xeon), summing to 5 s.", "HSE06+SOC single point with band energies, 3 runs (6 atoms, 49 k-points, light settings): from 53 s to 61 s (both of those: bands at 15 k-points) on 16 vCPUs (AMD EPYC), summing to 2.8 min.", "BoltzTraP2, band interpolation and Boltzmann transport, 3 runs (6 atoms, 10 bands): from 31 s (566 irreducible k-points) to 50 s (1,110 irreducible k-points) on 4 vCPUs (AMD EPYC), summing to 2.2 min.", "BoltzTraP2, band interpolation and search for valleys (6 atoms, 10 bands, 303 irreducible k-points): 4 s on 4 vCPUs (AMD EPYC).", "Together these used 95 vCPU-minutes."]}}